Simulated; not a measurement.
{"film": "amorphous SiOₓ with x = 1.5", "guest": "Ba", "method": "Plane-wave PAW DFT in our DFT code, at Γ, in fixed periodic cells with one added atom of the guest. Many starts were proposed by a learned potential, and r²SCAN found every structure here, with a cutoff of 330 eV, coarse grids and a held total spin. Energies are single points at those structures, with a free spin and the program's search for lower electronic states, in r²SCAN, r²SCAN+rVV10 and PBEsol at 570 eV, and in HSE06 and DD-PBE0 at 510 eV. (The cutoffs are smooth, and the program's warnings quote their upper ends, 10% higher.) Another method may prefer another site, spin or path than r²SCAN's. DD-PBE0 is PBE0 with 1/ε∞ of exact exchange, here 0.39. A full shell with a wide gap was tested for a magnetic state only in r²SCAN. There is no spin–orbit coupling, and no thermal or zero-point term. A cell's highest filled and lowest empty Kohn–Sham levels are given where they lie at the guest, shifted for its images, which can put them outside the gap.", "cells": "The film is modelled by 5 periodic cells, with no surface, which were chosen from 12 for a low energy and a wide gap. Each was built from chosen groups, with no dangling bond, by Wooten, Winer and Weaire's bond switching on our own rough springs, at a chosen 2.2 g/cm³, so its chemistry is assumed, and a deposited film has more defects. The learned potential PET-MAD-S 1.6 then relaxed each, with or without a brief anneal, and kept whichever of 60 or more local disturbances lowered it, and r²SCAN+rVV10 relaxed it to zero stress. This record uses 2 of them.", "check_against_measurements": "We found no measured energy of solution or charge level to check these against. Ten ions' bonds in silica, two silicate glasses and As₂Se₃ were a mean of 3.7% from those in X-ray absorption, and mostly too long, which missed our mark of 3%. The measured ions have compensating charges nearby, which these lack, and six are in a glass of another composition.", "known_errors": "Cells scatter by a median 0.14 eV, and in 10 trials another seed's first search moved the stablest energy by a mean of 0.15 eV (each about 6% of a typical one), and at worst by 0.65 eV. In cells four times as large, 9 energies at charge +1 moved by a mean of 0.02 eV (about 1%), 16 at +2 by 0.10 eV (2%), and 10 at higher charges by 0.25 eV (5%), and at worst by 0.53 eV. About a tenth of charged sites have a potential that is centred away from the guest, and can be further off. VASP's r²SCAN, at the same structures, differed from 21 energies of solution by a mean of 0.04 eV (1.5%). A search twice as hard found a site over 0.1 eV lower for 16 of 81 charges, and ended that much higher for 3. Real films have rarer and deeper sites, and other defects, than a few small cells do, and their density may differ.", "film_alone": {"atoms_in_a_cell": {"Si": 44, "O": 66}, "density_g_per_cm3": 2.22, "r²SCAN_permittivity_at_Γ_as_a_median_of_three_cells": {"static": 4.45, "optical": 2.58}, "gap_at_Γ_eV": {"r²SCAN": 3.25, "r²SCAN+rVV10": 3.2, "PBEsol": 2.83, "HSE06": 4.02, "DD-PBE0": 5.84}}, "definitions": "An energy of solution is that of moving one atom from its own crystal (bcc Ba, relaxed in each semilocal method on a dense mesh), or from the vacuum, to the lowest site found in a cell. Any electrons go to or from the middle of that method's gap. A real contact sets another Fermi level, and each eV higher adds the charge × 1 eV, so a negative energy needn't mean that the metal dissolves. A charge is the whole cell's, and needn't be the guest's oxidation state. Its images are corrected by Kumagai and Oba's scheme. Charges from 0 to +2 were tried. A learned potential relaxed over 100 starts in a cell, in its voids and its bonds, and at each charge r²SCAN relaxed the lowest few and some others. The guest replaces no atom, so a slow reaction with the film could end lower. A charge has values only if r²SCAN leaves no loose electron, hole or spin in the film in at least half of the cells, though the film's own bonds may take up or give a pair of electrons. A level under 0 or over the gap lies in a band. Two of the film's atoms count as bonded up to 0.33 Å over their covalent radii's sum, unless both are Si, Ge, B or P and they share two or more N, O or C neighbours. A bond is listed as broken or made only if their distance also changes by over 0.5 Å, and a metal's contacts with metals, Si or Ge aren't listed.", "stablest_charge_at_mid-gap": {"r²SCAN": "+2", "r²SCAN+rVV10": "+2", "PBEsol": "+2", "HSE06": "+2", "DD-PBE0": "+2"}, "its_mean_energy_of_solution_eV": {"from_its_crystal": {"r²SCAN": -1.49, "r²SCAN+rVV10": -1.74, "PBEsol": -1.25}, "from_the_free_atom": {"r²SCAN": -3.5, "r²SCAN+rVV10": -3.94, "PBEsol": -3.37, "HSE06": -3.1, "DD-PBE0": -3.33}}, "references'_moments_μB": {"an_atom_of_its_crystal": {"r²SCAN": 0.0, "r²SCAN+rVV10": 0.1, "PBEsol": 0.0}}, "mean_charge_levels_over_the_valence_edge_eV": {"r²SCAN": {"+2/0": 1.97}, "r²SCAN+rVV10": {"+2/0": 1.96}, "PBEsol": {"+2/0": 1.66}, "HSE06": {"+2/0": 2.46}, "DD-PBE0": {"+2/0": 3.52}}, "methods_agree_on": {"the_stablest_charge": true, "the_sign_from_its_crystal": true, "the_sign_from_the_free_atom": true}, "by_charge": {"0": {"mean_from_its_crystal_eV": {"r²SCAN": -0.78, "r²SCAN+rVV10": -1.03, "PBEsol": -0.75}, "mean_from_the_free_atom_eV": {"r²SCAN": -2.8, "r²SCAN+rVV10": -3.22, "PBEsol": -2.87, "HSE06": -2.21, "DD-PBE0": -2.13}, "r²SCAN_lowest_sites": {"cell 1": {"from_its_crystal_eV": -0.59, "film's_bonds_changed": {"broken": {"Si–O": 1}}, "neighbours_Å": "O 2.39, O 2.67, O 2.67, O 2.84, O 2.88, O 3.06", "cell's_moment_μB": 0, "highest_filled_level": {"over_the_film's_valence_edge_eV": 1.06, "share_on_the_guest": 0.0}, "atoms_within_3.6_Å_of_the_guest_xyz": "O 1.24 1.74 1.07; O -2.13 0.22 1.59; O -2.05 1.60 -0.56; O -0.57 -0.46 -2.75; O 1.88 -0.67 -2.07; O 2.93 -0.84 0.26; Si 1.77 1.60 2.54; Si -2.93 1.66 0.99; Si 0.94 -0.31 -3.38; Si -1.75 -0.33 3.08; O -1.54 -2.66 -1.82"}, "cell 2": {"from_its_crystal_eV": -0.98, "film's_bonds_changed": {"broken": {"Si–O": 1}}, "neighbours_Å": "O 2.38, O 2.77, O 2.86, O 3.12, O 3.28, O 3.33", "cell's_moment_μB": 0, "atoms_within_3.6_Å_of_the_guest_xyz": "O -1.78 -1.58 0.00; O -1.31 0.96 2.25; O -2.64 0.64 -0.89; O -1.03 2.52 -1.53; Si -3.05 -0.97 -0.69; O 3.25 -0.39 -0.26; O 2.12 -0.30 -2.56; Si -1.14 -0.44 3.30; O -0.26 0.13 -3.51"}}}, "+2": {"mean_from_its_crystal_eV": {"r²SCAN": -1.49, "r²SCAN+rVV10": -1.74, "PBEsol": -1.25}, "mean_from_the_free_atom_eV": {"r²SCAN": -3.5, "r²SCAN+rVV10": -3.94, "PBEsol": -3.37, "HSE06": -3.1, "DD-PBE0": -3.33}, "r²SCAN_lowest_sites": {"cell 1": {"from_its_crystal_eV": -1.78, "charge_correction_in_that_eV": 1.53, "film's_bonds_changed": "none", "neighbours_Å": "O 2.78, O 2.79, O 2.82, O 3.01, O 3.06, O 3.12, O 3.15, O 3.15, O 3.16", "cell's_moment_μB": 0, "atoms_within_3.6_Å_of_the_guest_xyz": "O -1.13 -1.41 -2.11; O 1.31 1.55 -1.92; O -0.65 2.66 -0.68; O -0.23 -2.80 1.07; O 2.73 -0.41 -1.32; O 1.01 -1.19 2.71; O 1.70 -2.58 -0.58; O -1.49 -1.10 2.54; O -2.74 0.47 -1.51; Si -0.27 -2.18 2.58; O 3.06 -1.18 1.17; Si 3.08 -1.70 -0.39; Si 0.41 2.94 -1.95; Si -2.76 -1.08 -1.97"}, "cell 2": {"from_its_crystal_eV": -1.19, "charge_correction_in_that_eV": 1.61, "film's_bonds_changed": "none", "neighbours_Å": "O 2.74, O 2.75, O 2.81, O 2.92, O 2.99, O 3.04, O 3.28", "cell's_moment_μB": 0, "atoms_within_3.6_Å_of_the_guest_xyz": "O -0.12 2.49 -1.14; O 1.37 -2.28 0.69; O -0.09 -2.45 -1.37; O -2.79 0.56 0.62; O 2.24 1.96 -0.29; O 0.48 -0.58 -2.94; O -2.67 0.16 -1.90; Si 0.81 -3.42 -0.38; Si 1.44 3.01 -1.30"}}}}, "charges_with_no_value": {"+1": "In r²SCAN an electron lies in the film, away from the guest, in most or all of the cells."}, "run_times": ["the guest's starting places, by geometry alone, 2 runs: 11 to 12 s each on 4 vCPUs (AMD EPYC 9755).", "relaxations with a learned potential, and not DFT, 12 runs (111 atoms): 5 to 34 s each on one shared H100.", "relaxations at each charge, in r²SCAN at the searches' cutoff, in our DFT code, 2 runs (111 atoms): 42 to 48 s each on one H100.", "single points in r²SCAN, then r²SCAN+rVV10, then PBEsol, with the search for lower states, in our DFT code, 6 runs (110 to 111 atoms): 56 to 105 s each on 8 vCPUs (AMD EPYC, AMD EPYC 9755).", "single points in HSE06, then DD-PBE0, with the search for lower states, in our DFT code, 2 runs (110 atoms): 13 to 14 s each on one H200.", "single points in HSE06, then DD-PBE0, with the search for lower states, in our DFT code, 4 runs (111 atoms): 14 to 20 s each on one H100.", "relaxations of the film with the guest taken out, in r²SCAN at the searches' cutoff, in our DFT code, 2 runs (110 atoms): 167 to 251 s each on 4 vCPUs (AMD EPYC 9755).", "the free atom in r²SCAN, in our DFT code (1 atoms): 441 s on 8 vCPUs (AMD EPYC).", "the free atom in r²SCAN+rVV10, in our DFT code (1 atoms): 303 s on 8 vCPUs (AMD EPYC).", "the free atom in PBEsol, in our DFT code (1 atoms): 15 s on 8 vCPUs (AMD EPYC).", "the free atom in HSE06, in our DFT code (1 atoms): 33 s on 8 vCPUs (AMD EPYC).", "the free atom in DD-PBE0, in our DFT code (1 atoms): 75 s on 8 vCPUs (AMD EPYC 9755).", "the guest's own crystal, relaxed in r²SCAN, in our DFT code (1 atoms): 53 s on 8 vCPUs (AMD EPYC).", "the guest's own crystal, relaxed in r²SCAN+rVV10, in our DFT code (1 atoms): 241 s on 8 vCPUs (AMD EPYC).", "the guest's own crystal, relaxed in PBEsol, in our DFT code (1 atoms): 17 s on 8 vCPUs (AMD EPYC)."]}